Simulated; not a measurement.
{"material": "F-43m HoNiSb(110) on Pnma GeSe(001)", "family": "junctions of semiconductors and insulators", "design": {"substrate": "GeSe", "film": "HoNiSb", "fit": 1}, "method": "One abrupt interface between two stoichiometric slabs in vacuum, at 0 K, with the film strained to the substrate. Indices are on the axes of each space group's standard setting. Each crystal was relaxed beforehand in r²SCAN+rVV10 in VASP. The learned potential PET-MAD ranked its faces and endings, and with D3 chose the arrangement, and but for magnetic metals and some other magnets set the film's thinning and inner displacements and each slab's far face, which DFT holds as they are. r²SCAN+rVV10 in our DFT code (PAW, 480 eV, dipole correction) relaxed up to 6 Å on each side of the interface, and the same atoms of each slab alone, for up to three pairs of endings. The values are those of the pair with the highest work of separation less the cost of its two cuts, which is the potential's less what the bare slabs gain in DFT. Band edges are those of the unstrained bulk crystals in HSE06, plus any spin–orbit shift from r²SCAN in VASP, lined up by the atoms' potentials in each slab's middle, and followed to the interface along any field there.", "check_against_measurements": {"summary": "The valence offsets were compared with published measurements on 103 pairs, whatever face was measured, and the conduction offsets on 40, many of them derived from measured gaps. They were 0.91 and 0.93 eV off (root mean square). Half of the valence offsets were within 0.38 eV, but 19 missed by over 1 eV, and the worst by 3.9 eV. Sorted afterwards, those with a face that is said to be made neutral by a partly filled plane, or with a warning of a field, did no better than predicting no change, and those with a gap of over 6 eV were about 1.2 eV off. The work and the dipole are unchecked. About a fifth of the library was added after this comparison: most of its magnets, ordered alloys and semimetals, every crystal of over 24 atoms, and those with Pr, Nd or a noble gas.", "properties": {"valence offset": {"bar": "missed, with a mean error in a change of 0.92 eV, against a bar of 0.35 and 1.76 for predicting no change", "least_change_taken_as_resolved": "0.95 eV"}, "conduction offset": {"bar": "missed, with a mean error in a change of 0.70 eV, against a bar of 0.35 and 1.42 for predicting no change", "least_change_taken_as_resolved": "0.95 eV"}}}, "known_limit": "Where our DFT code holds a lanthanide's 4f shell in the core, it uses pslibrary's PAW files with an added f projector. That projector was set by agreement with VASP, so a repeat in VASP isn't wholly independent.", "warnings": ["The 4f electrons of Ho are held in the core, as for a trivalent atom, by pslibrary's PAW files with an added f projector that was set by agreement with VASP.", "Nothing tests how far the two crystals would react in time, or whether this interface could be grown. Other faces, endings or oxygen contents can give very different values."], "caution": "Some of these results are doubtful; see the notes after them.", "substrate": {"formula": "GeSe", "space_group": "Pnma", "lattice_lengths_A": [10.904, 3.785, 4.571], "face": "(001)", "cells_in_the_ending": 1, "outer_planes_before_relaxing": "Ge, Se₂ at 1.8 Å, Ge at 2.3 Å", "on_the_relaxed_bare_face": "each element's outermost atom lies at a depth of 0.0 Å for Ge and 1.3 Å for Se", "hse06_gap_eV": 1.33, "r2scan_rvv10_gap_without_spin_orbit_coupling_eV": 1.04, "spin_orbit_coupling_included": true, "bare_ionisation_energy_eV": 4.86, "bare_electron_affinity_eV": 3.53}, "film": {"formula": "HoNiSb", "space_group": "F-43m", "lattice_lengths_A": [6.273, 6.273, 6.273], "face": "(110)", "cells_in_the_ending": 1, "outer_planes_before_relaxing": "HoNiSb, HoNiSb at 2.2 Å", "on_the_relaxed_bare_face": "each element's outermost atom lies at a depth of 0.0 Å for Sb, 0.1 Å for Ho and 0.3 Å for Ni", "note": "The lattice lengths are the unstrained crystal's, and the bare levels the strained film's.", "hse06_gap_eV": 0.41, "r2scan_rvv10_gap_without_spin_orbit_coupling_eV": 0.39, "spin_orbit_coupling_included": true, "bare_ionisation_energy_eV": 3.87, "bare_electron_affinity_eV": 3.46}, "fit": "3 cells of HoNiSb(110) on 2 of GeSe(001), with [1-1-2] along [010], in 82.6 Å² and 170 atoms; the film is strained by +0.4% and −1.5% in the plane and +0.4% along its normal", "values": {"valence_offset_eV": -0.06, "conduction_offset_eV": -0.98, "work_of_separation_J_per_m2": 1.33, "shortest_distance_across_A": 2.29, "interface_dipole_eV": -1.06, "alignment": "between types I and II, as the two valence edges are nearly level"}, "standard_errors": {}, "definitions": {"valence_offset_eV": "The film's valence edge less the substrate's.", "conduction_offset_eV": "The film's conduction edge less the substrate's.", "work_of_separation_J_per_m2": "The energy to part the interface into two relaxed slabs, with the film still strained.", "shortest_distance_across_A": "The shortest distance between an atom of the substrate and one of the film.", "interface_dipole_eV": "How far joining raises the film's levels against the substrate's, from where a common vacuum level puts them."}, "search": ["the learned potential PET-MAD, with D3's dispersion, relaxed 32 placings, and has a work of separation of 1.13 J/m² for this one", "GeSe ends, before relaxing and in one cell of its face, in Ge, Se₂ at 1.8 Å, Ge at 2.3 Å", "HoNiSb ends, before relaxing and in one cell of its face, in HoNiSb, HoNiSb at 2.2 Å", "the potential has no spin, and was given Y in place of Ho"], "other_endings": [], "bonding": "shortest distance across 2.29 Å (Ni–Ge, the film's atom first); contacts within 1.17 times their covalent radii and 0.7 Å of both atoms' shortest: Ni–Ge 3.6 per nm² at 2.29–2.59 Å, Ni–Se 1.2 per nm² at 2.39 Å, Sb–Ge 4.8 per nm² at 2.72–2.99 Å, Ho–Se 4.8 per nm² at 2.80–2.96 Å, Ho–Ge 2.4 per nm² at 3.09–3.18 Å", "structure": {"cell_A": [[7.571, 0.0, 0.0], [0.0, 10.904, 0.0], [0.0, 0.0, 60.48]], "symbols": "Ge Se Se Ge Ge Se Se Ge Ge Se Se Ge Ge Se Se Ge Ge Se Se Ge Ge Se Se Ge Ge Se Se Ge Ge Se Se Ge Ge Se Se Ge Ge Se Se Ge Ge Se Se Ge Ge Se Se Ge Ge Se Se Ge Ge Se Se Ge Ge Se Se Ge Ge Se Se Ge Ge Se Se Ge Ge Se Se Ge Ge Se Se Ge Ge Se Se Ge Ho Ni Sb Ho Ni Sb Ho Ni Sb Ho Ni Sb Ho Ni Sb Ho Ni Sb Ho Ni Sb Ho Ni Sb Ho Ni Sb Ho Ni Sb Ho Ni Sb Ho Ni Sb Ho Ni Sb Ho Ni Sb Ho Ni Sb Ho Ni Sb Ho Ni Sb Ho Ni Sb Ho Ni Sb Ho Ni Sb Ho Ni Sb Ho Ni Sb Ho Ni Sb Ho Ni Sb Ho Ni Sb Ho Ni Sb Ho Ni Sb Ho Ni Sb Ho Ni Sb Ho Ni Sb", "substrate_atoms": 80, "positions_from_the_learned_potential_A": [[2.84, 0.51, 7.76], [0.95, 1.53, 9.12], [2.84, 9.2, 9.04], [0.94, 4.1, 9.58], [0.94, 9.58, 10.72], [2.84, 3.81, 11.25], [0.95, 7.09, 11.33], [2.84, 1.29, 11.9], [2.84, 6.82, 13.03], [0.95, 1.61, 13.59], [2.84, 9.29, 13.69], [0.95, 4.11, 14.17], [0.95, 9.56, 15.39], [2.84, 3.84, 15.87], [0.95, 7.06, 15.98], [2.84, 1.34, 16.46], [2.84, 6.8, 17.68], [0.95, 1.61, 18.16], [2.84, 9.29, 18.26], [0.95, 4.11, 18.74], [0.95, 9.56, 19.97], [2.84, 3.84, 20.45], [0.95, 7.06, 20.55], [2.84, 1.34, 21.03], [2.84, 6.8, 22.25], [0.95, 1.61, 22.73], [2.84, 9.29, 22.83], [0.95, 4.11, 23.31], [0.95, 9.56, 24.54], [2.84, 3.84, 25.02], [0.88, 7.08, 25.06], [2.85, 1.31, 25.54], [2.75, 6.7, 26.74], [1.05, 1.49, 27.36], [2.68, 9.2, 27.52], [1.67, 3.52, 28.66], [0.9, 9.26, 29.44], [3.38, 2.07, 30.28], [0.95, 6.74, 29.58], [3.75, 7.54, 31.47], [6.62, 0.51, 7.76], [4.73, 1.53, 9.12], [6.62, 9.2, 9.04], [4.73, 4.1, 9.58], [4.73, 9.58, 10.72], [6.62, 3.81, 11.25], [4.73, 7.09, 11.33], [6.62, 1.29, 11.9], [6.63, 6.82, 13.03], [4.73, 1.61, 13.59], [6.62, 9.29, 13.69], [4.73, 4.11, 14.17], [4.73, 9.56, 15.39], [6.62, 3.84, 15.87], [4.73, 7.06, 15.98], [6.62, 1.34, 16.46], [6.62, 6.8, 17.68], [4.73, 1.61, 18.16], [6.62, 9.29, 18.26], [4.73, 4.11, 18.74], [4.73, 9.56, 19.97], [6.62, 3.84, 20.45], [4.73, 7.06, 20.55], [6.62, 1.34, 21.03], [6.62, 6.8, 22.25], [4.73, 1.61, 22.73], [6.62, 9.29, 22.83], [4.73, 4.11, 23.31], [4.73, 9.56, 24.54], [6.62, 3.84, 25.02], [4.71, 7.09, 25.14], [6.76, 1.38, 25.53], [6.61, 6.79, 26.81], [4.83, 1.33, 27.19], [6.69, 9.29, 27.54], [4.52, 3.46, 28.38], [4.69, 9.5, 29.03], [6.73, 3.59, 29.58], [4.56, 6.86, 29.23], [6.41, 5.9, 30.47], [7.02, 10.75, 52.67], [4.4, 9.9, 52.48], [4.49, 1.64, 52.72], [3.2, 10.77, 50.4], [0.64, 9.87, 50.4], [5.72, 8.94, 50.42], [6.98, 10.77, 48.16], [4.45, 9.86, 48.16], [4.45, 1.68, 48.16], [3.2, 10.77, 45.93], [0.66, 9.86, 45.93], [5.71, 8.95, 45.93], [6.98, 10.77, 43.7], [4.45, 9.86, 43.7], [4.45, 1.68, 43.7], [3.2, 10.77, 41.48], [0.66, 9.86, 41.48], [5.71, 8.95, 41.48], [6.98, 10.77, 39.25], [4.45, 9.86, 39.25], [4.45, 1.68, 39.25], [3.2, 10.78, 36.98], [0.68, 9.86, 37.01], [5.71, 8.97, 37.02], [7.0, 10.78, 34.78], [4.43, 9.9, 34.68], [4.44, 1.65, 34.67], [3.25, 10.67, 32.18], [0.63, 9.92, 32.5], [5.84, 8.91, 32.61], [1.97, 3.48, 52.67], [6.92, 2.63, 52.48], [7.01, 5.27, 52.72], [5.72, 3.5, 50.4], [3.17, 2.6, 50.4], [0.67, 1.67, 50.42], [1.93, 3.5, 48.16], [6.97, 2.59, 48.16], [6.98, 5.31, 48.16], [5.72, 3.5, 45.93], [3.19, 2.59, 45.93], [0.67, 1.68, 45.93], [1.93, 3.5, 43.7], [6.97, 2.59, 43.7], [6.98, 5.31, 43.7], [5.72, 3.5, 41.48], [3.19, 2.59, 41.48], [0.67, 1.68, 41.48], [1.93, 3.5, 39.25], [6.97, 2.59, 39.25], [6.98, 5.31, 39.25], [5.7, 3.5, 36.99], [3.18, 2.57, 37.02], [0.64, 1.68, 37.04], [1.9, 3.46, 34.82], [6.92, 2.59, 34.75], [6.99, 5.3, 34.72], [5.81, 3.38, 32.32], [3.18, 2.56, 32.56], [0.71, 1.63, 32.58], [4.5, 7.11, 52.67], [1.87, 6.26, 52.48], [1.97, 8.91, 52.72], [0.67, 7.14, 50.4], [5.69, 6.24, 50.4], [3.2, 5.31, 50.42], [4.46, 7.14, 48.16], [1.93, 6.22, 48.16], [1.93, 8.95, 48.16], [0.67, 7.14, 45.93], [5.71, 6.22, 45.93], [3.19, 5.31, 45.93], [4.46, 7.14, 43.7], [1.93, 6.22, 43.7], [1.93, 8.95, 43.7], [0.67, 7.14, 41.48], [5.71, 6.22, 41.48], [3.19, 5.31, 41.48], [4.46, 7.14, 39.25], [1.93, 6.22, 39.25], [1.93, 8.95, 39.25], [0.67, 7.14, 37.0], [5.72, 6.21, 37.04], [3.17, 5.31, 37.03], [4.47, 7.15, 34.87], [1.93, 6.21, 34.8], [1.96, 8.95, 34.7], [0.85, 7.13, 32.43], [5.68, 6.26, 32.61], [3.27, 5.17, 32.72]], "relaxed_positions_A": [[2.84, 0.51, 7.76], [0.95, 1.53, 9.12], [2.84, 9.2, 9.04], [0.94, 4.1, 9.58], [0.94, 9.58, 10.72], [2.84, 3.81, 11.25], [0.95, 7.09, 11.33], [2.84, 1.29, 11.9], [2.84, 6.82, 13.03], [0.95, 1.61, 13.59], [2.84, 9.29, 13.69], [0.95, 4.11, 14.17], [0.95, 9.56, 15.39], [2.84, 3.84, 15.87], [0.95, 7.06, 15.98], [2.84, 1.34, 16.46], [2.84, 6.8, 17.68], [0.95, 1.61, 18.16], [2.84, 9.29, 18.26], [0.95, 4.11, 18.74], [0.95, 9.56, 19.97], [2.84, 3.84, 20.45], [0.95, 7.06, 20.55], [2.84, 1.34, 21.03], [2.84, 6.8, 22.25], [0.95, 1.61, 22.73], [2.84, 9.29, 22.83], [0.95, 4.11, 23.31], [0.95, 9.56, 24.54], [2.84, 3.84, 25.02], [0.87, 7.04, 25.02], [2.74, 1.32, 25.66], [2.74, 6.63, 26.69], [1.05, 1.71, 27.44], [2.68, 9.2, 27.35], [1.93, 3.28, 30.72], [0.9, 9.39, 29.16], [4.07, 1.67, 30.59], [0.93, 6.83, 29.56], [3.73, 7.59, 31.5], [6.62, 0.51, 7.76], [4.73, 1.53, 9.12], [6.62, 9.2, 9.04], [4.73, 4.1, 9.58], [4.73, 9.58, 10.72], [6.62, 3.81, 11.25], [4.73, 7.09, 11.33], [6.62, 1.29, 11.9], [6.63, 6.82, 13.03], [4.73, 1.61, 13.59], [6.62, 9.29, 13.69], [4.73, 4.11, 14.17], [4.73, 9.56, 15.39], [6.62, 3.84, 15.87], [4.73, 7.06, 15.98], [6.62, 1.34, 16.46], [6.62, 6.8, 17.68], [4.73, 1.61, 18.16], [6.62, 9.29, 18.26], [4.73, 4.11, 18.74], [4.73, 9.56, 19.97], [6.62, 3.84, 20.45], [4.73, 7.06, 20.55], [6.62, 1.34, 21.03], [6.62, 6.8, 22.25], [4.73, 1.61, 22.73], [6.62, 9.29, 22.83], [4.73, 4.11, 23.31], [4.73, 9.56, 24.54], [6.62, 3.84, 25.02], [4.7, 7.06, 25.09], [6.86, 1.38, 25.7], [6.59, 6.75, 26.75], [4.78, 1.42, 27.24], [6.65, 9.29, 27.39], [4.19, 3.42, 28.57], [4.65, 9.53, 28.9], [6.57, 3.8, 29.33], [4.49, 6.92, 29.25], [6.38, 5.94, 30.4], [7.02, 10.69, 52.6], [4.4, 9.84, 52.4], [4.49, 1.58, 52.65], [3.2, 10.72, 50.33], [0.65, 9.81, 50.33], [5.72, 8.88, 50.35], [6.98, 10.71, 48.09], [4.45, 9.8, 48.09], [4.45, 1.62, 48.08], [3.2, 10.71, 45.86], [0.67, 9.8, 45.86], [5.72, 8.89, 45.86], [6.98, 10.71, 43.63], [4.45, 9.8, 43.63], [4.45, 1.62, 43.63], [3.2, 10.71, 41.4], [0.67, 9.8, 41.4], [5.72, 8.89, 41.4], [6.98, 10.71, 39.18], [4.45, 9.8, 39.18], [4.45, 1.62, 39.18], [3.2, 10.72, 36.94], [0.68, 9.79, 36.97], [5.72, 8.9, 36.98], [6.99, 10.74, 34.78], [4.45, 9.82, 34.72], [4.46, 1.63, 34.69], [3.25, 10.6, 32.39], [0.67, 9.85, 32.68], [5.84, 8.92, 32.58], [1.98, 3.42, 52.6], [6.92, 2.57, 52.4], [7.01, 5.21, 52.65], [5.72, 3.45, 50.33], [3.17, 2.54, 50.33], [0.68, 1.61, 50.35], [1.94, 3.44, 48.09], [6.98, 2.53, 48.09], [6.98, 5.26, 48.08], [5.72, 3.44, 45.86], [3.19, 2.53, 45.86], [0.67, 1.62, 45.86], [1.94, 3.44, 43.63], [6.98, 2.53, 43.63], [6.98, 5.26, 43.63], [5.72, 3.44, 41.4], [3.19, 2.53, 41.4], [0.67, 1.62, 41.4], [1.94, 3.44, 39.18], [6.98, 2.53, 39.18], [6.98, 5.26, 39.18], [5.72, 3.45, 36.93], [3.2, 2.52, 36.97], [0.66, 1.62, 36.98], [1.89, 3.42, 34.81], [6.93, 2.56, 34.67], [6.96, 5.25, 34.65], [5.81, 3.37, 32.17], [3.17, 2.53, 32.63], [0.69, 1.56, 32.55], [4.5, 7.05, 52.6], [1.88, 6.2, 52.4], [1.97, 8.85, 52.65], [0.67, 7.08, 50.33], [5.69, 6.18, 50.33], [3.2, 5.25, 50.35], [4.46, 7.08, 48.09], [1.93, 6.16, 48.09], [1.93, 8.89, 48.08], [0.67, 7.08, 45.86], [5.71, 6.16, 45.86], [3.19, 5.26, 45.86], [4.46, 7.08, 43.63], [1.93, 6.16, 43.63], [1.93, 8.89, 43.63], [0.67, 7.08, 41.4], [5.71, 6.16, 41.4], [3.19, 5.26, 41.4], [4.46, 7.08, 39.18], [1.93, 6.16, 39.18], [1.93, 8.89, 39.18], [0.67, 7.07, 36.94], [5.72, 6.16, 36.97], [3.18, 5.26, 36.98], [4.47, 7.09, 34.81], [1.92, 6.16, 34.75], [1.95, 8.88, 34.72], [0.81, 7.1, 32.4], [5.66, 6.23, 32.56], [3.24, 5.13, 32.67]], "largest_force_eV_per_A": 0.045}, "notes_on_the_results": {"warnings": ["The joined cell has rearranged, moving an atom of Ge in GeSe by 3.1 Å, and another search could end elsewhere.", "The crystals have begun to react or mix, and the values include that. These atoms have lost at least half of their shortest bonds to their own crystal, and are bonded to the other: 1 Ge of GeSe (from Se to Ni).", "The calculated cell of GeSe differs in shape from its measured one by over 5%, so the fit and the strains may not be the real crystal's."]}, "run_times": ["structure search with the learned potential PET-MAD and D3 (170 atoms): 547 s on 16 vCPUs (AMD EPYC).", "r²SCAN+rVV10 potentials and edges of a bulk crystal in our DFT code, 2 runs (3 to 8 atoms): 6 to 7 s each on 16 vCPUs (AMD EPYC).", "HSE06 band edges of a bulk crystal in our DFT code (8 atoms): 10 s on 16 vCPUs (AMD EPYC).", "HSE06 band edges of a bulk crystal in our DFT code (3 atoms): 23 s on 16 vCPUs (AMD EPYC).", "r²SCAN+rVV10 relaxation of a slab in our DFT code, 3 runs (80 to 170 atoms): 95 to 3,141 s each on 16 vCPUs (Intel Xeon).", "r²SCAN+rVV10 single point of a slab in our DFT code, 3 runs (80 to 170 atoms): 86 to 1,352 s each on 16 vCPUs (Intel Xeon)."]}